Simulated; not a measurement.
{"step": "Ta((CH3)3CN)(N(CH3)2)3* → Ta(N(CH3)2)3* + (CH3)3CN*", "face": "TaSi₂(10-12)", "about": "Part of a network of reactions for the thermal atomic layer deposition of TaSi2 on itself. The slab was cut from the crystal at rev-vdW-DF2's lattice (a = 4.800, c = 6.586 Å), and is 7.6 Å thick, with its lowest 52% of atoms held and Si outermost. In rev-vdW-DF2 it had the lowest surface energy of 24 endings of 6 low-index faces that aren't polar, each in its smallest cell, at chemical potentials midway between those of the film's equilibria with its two neighbouring solids. In rev-vdW-DF2's tests of this slab with Cl, CO and an adatom, a finer k-mesh than the energies' moved an energy of adsorption by up to 0.009 eV (0.6%), a wider cell (where the site was the same) by 0.01 eV (0.7%), and more held layers by 0.06 eV (3.8%), where the percentages are of those energies' mean size.", "method": "Plane-wave PAW DFT in our DFT code. rev-vdW-DF2 made the structures and vibrations, from starts that learned potentials proposed, and r²SCAN+rVV10, optB88-vdW and RPBE are single points on those structures. optB88-vdW is close kin to rev-vdW-DF2, so their agreement shows little, and RPBE has no dispersion, so it binds large fragments too weakly. A star marks what is adsorbed. Each fragment is alone in its cell on a clean face, where a film that grows is crowded and rough. Energies are electronic, with no zero-point energy unless they say so. The slab is Ta36Si80, with its lowest 60 atoms held, in a cell of 2.04 nm² by 25 Å, with a dipole correction. Its k-mesh is 2×2 shifted for structures and 2×2 shifted for energies, which are extrapolated from a Gaussian smearing of 0.2 eV. Each energy had a search for lower electronic states. rev-vdW-DF2's also tested for a magnet, and the other methods have spin only where it found one. Wavenumbers are with the slab held still, so by the reduced mass the stretch of a bond to one of its atoms is too low, by up to about half where that atom is much the lighter. Reactants and products are each at their lowest found, and apart, from runs that aren't among those timed here. For a metal complex that any cycle doses, a whole silane, H2, O2, O3 and N2O, that is only among the forms in which it lands from the gas. Free molecules and solids were relaxed in rev-vdW-DF2 too, in cells and meshes of their own, and each method has one cutoff for them and the slab. Atoms count as bonded within 1.22 times the sum of their covalent radii plus 0.1 Å, and hollows of different stacking aren't told apart.", "search": "The learned potential PET-MAD began 18 scans and 40 guesses with the bonds half made, and refined the lowest, which it also tried at 24 other places. Another learned potential climbed from 32 copies of the lowest tops. DFT tried 4 of the lowest paths, and a lower one may exist. Moves between sites and conformers are taken to be faster than the step. One calculator jumped between all these structures, which is the likely cause of any warning on its trajectory's energy.", "known_errors": ["Against 15 barriers of small molecules on Ru, Rh, Ir and NiAl, derived from measurements (three are those of functionals that match molecular beams, one of them RPBE), the mean absolute error was 0.41 eV (46% of the mean size) in rev-vdW-DF2, 0.50 (55%) in r²SCAN+rVV10, 0.35 (39%) in optB88-vdW and 0.16 (18%) in RPBE. On average rev-vdW-DF2 put the 7 from the gas 0.56 eV (77%) too low, the 5 splittings on the surface 0.29 eV (31%) too low and the 3 recombinations 0.28 eV (22%) too high. In rev-vdW-DF2, 29 differences between them of over 0.2 eV (0.87 on average) were 58% off, and 86% had the right sign. So rev-vdW-DF2 missed our pass mark (0.2 eV and 25%, with differences under 50% off and 85% right in sign). RPBE met it. Trends between faces are barely tested. No measured case had a halogen, a precursor or a large ligand, or was on Mo or a silicide.", "In all 26 whole reactions that were checked against tabulated enthalpies (of metal halides, carbonyls and RuO₄), all four methods put the way from the gaseous precursor to the film too far uphill, by a mean 1.6 to 1.9 eV a molecule (47% to 57% of the mean size). Their spread doesn't show this error, and how it's shared among the steps is unknown.", "A random 162 steps were searched again on PET-MAD alone, about three times as hard and from another seed. In rev-vdW-DF2 its top was over 0.1 eV lower (about 14% of a typical barrier) in 24, and that much higher in 11. Only 10 of the lower ones were converged saddles that lead to the products, and those were at most 0.5 eV lower.", "As a test of the program alone, VASP made r²SCAN+rVV10 single points on the same structures for 1099 steps of smaller fragments without spin. Its barriers differed from our DFT code's by a mean 0.004 eV (0.6% of their mean size), and by at most 0.03."], "outcome": "The top is a saddle that was converged on DFT's forces, with a negative curvature along its mode. DFT relaxations from its two sides gave the structures before and after it. Those could stop at 0.05 eV/Å, so either may be a shelf and no true minimum.", "top_above_the_reactants_eV": {"rev-vdW-DF2": 1.12, "r²SCAN+rVV10": 1.09, "optB88-vdW": 1.22, "RPBE": 1.7, "range": "0.61 eV, 48% of their mean size (0.13 eV without RPBE)"}, "top_above_the_free_molecule_eV": {"rev-vdW-DF2": -1.18, "r²SCAN+rVV10": -1.49, "optB88-vdW": -1.19, "RPBE": 1.89, "range": "3.38 eV, 235% of their mean size (0.31 eV without RPBE)", "signs": "differ, but only by RPBE's"}, "reaction_energy_eV": {"rev-vdW-DF2": -1.43, "r²SCAN+rVV10": -1.5, "optB88-vdW": -1.23, "RPBE": -1.01, "range": "0.49 eV, 38% of their mean size (0.27 eV without RPBE)", "signs": "agree"}, "rates": {"about": "By transition-state theory, at kT/h over the highest in free energy of the top and the two sides, with no tunnelling, diffusion or count of equivalent paths. Where two fragments meet, a constant is per site, and is to be multiplied by both coverages. The adsorbate's atoms vibrate harmonically on a rigid slab, with imaginary modes and those under 50 cm⁻¹ raised to that, which understates the entropy of what is loosely bound.", "°C": [200, 300, 400], "forward": {"rev-vdW-DF2_zero_point_change_to_the_top_eV": -0.05, "rev-vdW-DF2_prefactor_over_the_top_at_300_°C_per_s": "1.1e+12", "log10_rate_constant_per_s": {"rev-vdW-DF2": [0.6, 2.6, 4.0], "r²SCAN+rVV10": [0.9, 2.9, 4.3], "optB88-vdW": [-0.5, 1.7, 3.3], "RPBE": [-5.6, -2.5, -0.3], "range": [6.5, 5.4, 4.6], "range_without_RPBE": [1.4, 1.2, 1.0]}}, "backward": {"rev-vdW-DF2_zero_point_change_to_the_top_eV": 0.02, "rev-vdW-DF2_prefactor_over_the_top_at_300_°C_per_s": "9.1e+11", "log10_rate_constant_per_s": {"rev-vdW-DF2": [-15.4, -10.6, -7.3], "r²SCAN+rVV10": [-15.8, -10.9, -7.6], "optB88-vdW": [-14.3, -9.7, -6.5], "RPBE": [-17.0, -12.0, -8.4], "range": [2.7, 2.3, 1.9], "range_without_RPBE": [1.5, 1.2, 1.1]}}, "from_the_gas": {"about": "Of an ideal gas that is trapped at every collision, and then either leaves or takes this step, on 15 sites a nm².", "collisions_per_site_and_s_at_10_Pa": [4100.0, 3700.0, 3500.0], "log10_chance_per_collision": {"rev-vdW-DF2": [0.0, -0.6, -1.8], "r²SCAN+rVV10": [0.0, 0.0, -0.1], "optB88-vdW": [0.0, -0.5, -1.8], "RPBE": [-31.2, -27.4, -24.8], "range": [31.2, 27.4, 24.7], "range_without_RPBE": [0.0, 0.6, 1.7]}}}, "in_rev-vdW-DF2": {"apart": {"Ta((CH3)3CN)(N(CH3)2)3*": "Ta to 2 Si and 1 Ta; N to 1 Si (×2)", "Ta(N(CH3)2)3*": "Ta to 5 Si and 2 Ta; N to 1 Si (×2)", "(CH3)3CN*": "N to 1 Si and 2 Ta"}, "along_the_path": {"before": {"eV_against_the_top_on_the_structures_mesh": -0.88, "parting_Ta1–N15_Å": 1.98, "bonded": "Ta to 3 Si and 1 Ta; N to 1 Si (×3)"}, "top": {"eV_against_the_top_on_the_structures_mesh": 0.0, "parting_Ta1–N15_Å": 3.1, "bonded": "Ta to 3 Si and 1 Ta; N to 1 Si and 1 Ta; N to 1 Si (×2)"}, "after": {"eV_against_the_top_on_the_structures_mesh": -0.2, "parting_Ta1–N15_Å": 4.22, "bonded": "Ta to 2 Si and 1 Ta; N to 1 Si and 1 Ta; N to 1 Si (×2)"}}, "at_the_top": {"bonds_to_the_slab_Å": {"Ta1–Si(s)": [2.68, 2.79, 3.24], "Ta1–Ta(s)": [2.75], "N15–Si(s)": [1.71], "N15–Ta(s)": [2.43], "N20–Si(s)": [1.89], "N38–Si(s)": [1.86]}, "own_bonds_Å": {"C2–C6": 1.53, "C6–C7": 1.54, "C6–C11": 1.53, "C6–N15": 1.51, "Ta1–N20": 2.31, "C16–N20": 1.49, "N20–C21": 1.48, "Ta1–N29": 1.97, "C25–N29": 1.45, "Ta1–C30": 2.79, "N29–C30": 1.46, "Ta1–N38": 2.35, "C34–N38": 1.48, "N38–C39": 1.48}, "bader_charge_e": -1.71, "bader_charges_e": {"Ta1": 1.43, "C2": 0.02, "C6": 0.34, "C7": 0.0, "C11": 0.02, "N15": -1.6, "C16": 0.29, "N20": -1.37, "C21": 0.29, "C25": 0.34, "N29": -1.09, "C30": 0.29, "C34": 0.29, "N38": -1.37, "C39": 0.3}, "work_function_eV": {"clean": 4.95, "with_it": 3.63}, "d_band_centre_of_the_bonded_atoms_when_clean_eV": 0.62, "largest_move_of_a_slab_atom_Å": 0.42, "wavenumbers_cm-1": "62i 41 59 68 80 95 97 107 114 123 141 145 166 181 185 200 202 216 224 234 236 248 255 271 277 294 295 302 308 319 324 329 343 362 378 398 433 434 455 470 488 501 528 590 783 878 886 889 898 900 919 931 1002 1004 1007 1014 1024 1044 1069 1070 1088 1100 1105 1125 1126 1128 1141 1191 1192 1198 1206 1228 1331 1339 1365 1372 1376 1378 1394 1400 1400 1407 1412 1415 1418 1419 1422 1424 1426 1429 1433 1438 1440 1444 1445 1447 1450 1457 1462 2873 2878 2897 2903 2911 2914 2915 2921 2924 2929 2934 2951 2965 2969 2975 2977 2983 2990 2998 3006 3008 3008 3011 3033 3034 3052 3059", "structure_Å": "Ta1 0.00 0.00 1.59; C2 2.53 1.54 3.70; H3 2.44 0.44 3.64; H4 1.54 1.99 3.76; H5 3.07 1.78 4.63; C6 3.33 2.04 2.48; C7 4.65 1.25 2.49; H8 5.34 1.60 1.72; H9 4.47 0.17 2.31; H10 5.14 1.35 3.47; C11 3.65 3.52 2.64; H12 2.74 4.14 2.71; H13 4.25 3.88 1.79; H14 4.24 3.69 3.56; N15 2.51 1.78 1.23; C16 -0.07 -3.10 2.60; H17 -0.02 -2.88 3.68; H18 0.29 -4.13 2.44; H19 -1.11 -3.03 2.26; N20 0.79 -2.15 1.84; C21 2.19 -2.36 2.28; H22 2.86 -1.62 1.82; H23 2.55 -3.37 2.02; H24 2.24 -2.24 3.38; C25 -2.58 -0.92 3.29; H26 -3.13 -0.20 3.93; H27 -3.12 -1.03 2.34; H28 -2.59 -1.89 3.82; N29 -1.23 -0.47 3.05; C30 -0.53 -0.25 4.32; H31 0.54 -0.04 4.16; H32 -0.95 0.60 4.88; H33 -0.59 -1.15 4.96; C34 -2.20 2.19 2.45; H35 -2.18 2.01 3.54; H36 -2.83 1.43 1.96; H37 -2.66 3.18 2.27; N38 -0.83 2.17 1.90; C39 -0.11 3.33 2.48; H40 -0.09 3.25 3.58; H41 -0.63 4.27 2.21; H42 0.91 3.38 2.09; Si(s) 0.96 0.51 -1.47; Ta(s) -1.46 -0.47 -0.69; Si(s) 0.28 -2.30 0.03; Si(s) -0.78 2.04 0.04; Ta(s) 1.69 3.03 -0.68; Si(s) 3.09 0.89 -0.11"}}, "notes": ["Ta((CH3)3CN)(N(CH3)2)3* is taken as it lands from the gas, with no full bond from its Ta to the slab. A form with one may be much lower, and may be the one in which it lands on another face.", "Whatever has over nine atoms other than H is in a wider cell than the rest. Each energy is taken against its own cell's clean slab.", "In RPBE the reactant lies above the free molecule at this structure, so that method's rates here mean little."], "run_times": ["a search for a fragment's poses with the learned potential PET-MAD (158 atoms): 2,536 s on 16 vCPUs (AMD EPYC).", "a search for a step's saddles with the learned potential PET-MAD (158 atoms): 2,608 s on 16 vCPUs (Intel Xeon).", "rev-vdW-DF2 search for a saddle and its ends in our DFT code, with the learned potential PET-MAD choosing the steps, 2 runs (158 atoms): 1,204 to 2,188 s each on 16 vCPUs (AMD EPYC).", "rev-vdW-DF2 relaxation of a slab in our DFT code (116 atoms): 125 s on 16 vCPUs (AMD EPYC).", "rev-vdW-DF2 single point on a slab in our DFT code, with a search for lower electronic states, 3 runs (116 to 158 atoms): 76 to 375 s each on 16 vCPUs (AMD EPYC).", "r²SCAN+rVV10 single point on a slab in our DFT code, with a search for lower electronic states, 2 runs (116 to 158 atoms): 241 to 307 s each on 16 vCPUs (AMD EPYC).", "optB88-vdW single point on a slab in our DFT code, with a search for lower electronic states, 2 runs (116 to 158 atoms): 67 to 98 s each on 16 vCPUs (AMD EPYC, Intel Xeon).", "RPBE single point on a slab in our DFT code, with a search for lower electronic states, 2 runs (116 to 158 atoms): 57 to 66 s each on 16 vCPUs (AMD EPYC).", "searches for saddles and their ends with a learned potential, and not DFT (158 atoms): 26 s on one shared H100.", "rev-vdW-DF2 force constants of an adsorbate by finite differences in our DFT code, 7 runs (158 atoms): 1,353 to 3,190 s each on 16 vCPUs (AMD EPYC, Intel Xeon)."]}